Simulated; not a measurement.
{"material": "amorphous Hf₆₂La₂₅Zr₁₃ oxynitride with 31% N", "nominal_atomic_percent": {"Hf": 23.63, "La": 9.53, "N": 19.18, "O": 42.7, "Zr": 4.96}, "how_its_cells_were_made": "The learned potential PET-MAD-S 1.6 cooled 6 melts of about 100 atoms (starting temperature 4400 to 4500 K) at 96 to 99 K/ps, with its pressure corrected to DFT's, to 45% of their starting temperature, and then to 300 K in a few ps. VASP, in r²SCAN+rVV10 without spin, then relaxed each glass's atoms and volume at 0 K. Springs kept the hot anions from pairing. So fast a quench leaves more disorder than a real glass has, and the composition may really crystallise or unmix.", "cell": "Number 6 of 6. One cell's values scatter about the glass's.", "atoms_in_the_cell": {"Hf": 24, "La": 9, "N": 19, "O": 43, "Zr": 5}, "structure": {"method": "A learned potential's quench, last relaxed in r²SCAN+rVV10 by our DFT code.", "cubic_cell_side_angstrom": 11.197, "positions_angstrom": {"Hf": [[7.22, 10.25, 3.34], [8.74, 3.37, 10.46], [2.63, 9.55, 8.3], [6.28, 5.07, 6.03], [5.7, 7.64, 8.41], [8.33, 9.91, 6.82], [1.96, 10.64, 5.41], [10.75, 5.72, 9.91], [10.16, 8.81, 4.04], [10.05, 4.88, 5.0], [0.22, 7.38, 6.73], [5.05, 10.38, 6.19], [2.15, 1.15, 10.31], [7.16, 1.43, 5.33], [8.69, 3.12, 7.26], [5.11, 2.8, 11.12], [6.46, 7.13, 3.35], [7.3, 0.41, 9.41], [8.37, 6.21, 8.02], [0.78, 3.66, 7.95], [2.19, 4.68, 5.37], [1.78, 0.5, 2.29], [4.0, 7.39, 5.56], [8.59, 8.82, 9.85]], "La": [[10.58, 1.49, 4.77], [0.54, 3.82, 1.86], [2.86, 6.32, 10.73], [9.47, 6.74, 1.46], [2.19, 7.96, 2.83], [4.32, 2.23, 7.44], [7.7, 3.41, 2.6], [9.78, 0.15, 1.06], [4.87, 9.89, 0.42]], "N": [[8.59, 2.92, 4.75], [4.26, 8.55, 7.3], [5.18, 7.52, 10.35], [3.62, 2.4, 9.74], [6.9, 10.13, 5.29], [9.09, 10.46, 8.77], [6.72, 1.02, 3.26], [8.74, 0.74, 6.48], [9.44, 4.53, 8.75], [6.79, 3.87, 10.61], [8.66, 1.89, 9.02], [0.62, 5.36, 6.72], [7.59, 8.29, 8.05], [10.08, 4.64, 0.31], [8.37, 5.22, 6.26], [6.33, 5.75, 8.11], [10.59, 2.72, 6.86], [4.99, 1.06, 5.4], [3.79, 0.11, 2.09]], "O": [[2.61, 8.48, 0.64], [8.34, 6.74, 10.37], [2.38, 5.53, 1.92], [11.11, 7.84, 2.62], [3.37, 3.65, 3.88], [0.56, 3.9, 4.31], [4.13, 5.35, 6.1], [6.05, 7.14, 5.38], [5.95, 1.02, 10.79], [0.59, 1.95, 9.28], [5.14, 2.98, 2.0], [9.25, 10.51, 3.22], [7.36, 10.02, 10.83], [3.19, 11.14, 7.05], [1.27, 4.84, 9.61], [2.02, 2.06, 0.93], [3.28, 10.59, 9.95], [10.05, 9.1, 0.05], [7.02, 6.13, 1.65], [2.17, 6.72, 4.95], [6.13, 4.96, 3.88], [5.99, 8.93, 2.44], [0.45, 0.21, 6.45], [0.4, 7.02, 0.01], [6.51, 3.06, 6.62], [0.94, 10.79, 0.67], [9.59, 5.01, 3.07], [1.54, 8.9, 6.6], [6.13, 11.13, 7.87], [1.86, 7.94, 9.21], [2.27, 1.05, 4.21], [0.83, 10.01, 3.79], [9.97, 9.1, 6.06], [4.6, 4.96, 0.46], [3.66, 9.37, 4.82], [10.46, 6.92, 5.01], [8.79, 2.11, 0.85], [11.14, 1.53, 2.46], [4.38, 6.87, 3.31], [10.24, 7.29, 8.42], [8.31, 8.06, 3.44], [0.82, 10.48, 9.14], [2.35, 3.24, 6.81]], "Zr": [[4.24, 4.86, 2.58], [0.88, 9.01, 10.76], [4.52, 1.49, 3.4], [10.52, 0.68, 8.1], [6.39, 5.9, 10.91]]}}, "density": {"method": "The volume that VASP's r²SCAN+rVV10 gave after the learned potential's quench.", "known_error": "It was 4% from the measured density (root mean square) in 45 oxide glasses and dense films.", "g_per_cm3": 8.21}, "thermal_conductivity": {"method": "Calculated by the harmonic theory of Allen and Feldman, in r²SCAN+rVV10 without spin, by our plane-wave PAW DFT code. That relaxed the cell's atoms again at its volume, to 0.003 eV/Å, and found its force constants by perturbation theory, at 500 eV and Γ. They were interpolated to 4×4×4 wavevectors, with the long-ranged forces of the Born charges. A mode's diffusivity sums its couplings to the others by the heat flux, and we gave that sum's delta function a Gaussian's standard deviation of 1 meV, which is four spacings of the lower half of the modes. The modes have Bose–Einstein statistics, and the structure is frozen at every temperature. Anharmonicity, the long free paths of sound waves, any electrons' heat and a film's interfaces are left out.", "known_error": "It usually reads low, and it failed its check on films. For about 55 bulk oxide glasses at room temperature, it gave a median 0.8 of the measured value, and 0.65 to 1.1 for eight in ten. About a quarter of those were measured as diffusivities, which we multiplied by our own heat capacities. For 19 oxide and nitride films the median was 0.8 too, but that range was 0.5 to 1.6, and it predicted the changes between one laboratory's films no better than assuming none. In–Zn and In–Ga–Zn oxides read 0.45 to 0.75, and no oxide of Hf or Zr could be checked. Other temperatures are nearly unchecked, and the cold values can be much lower still, as Si₃N₄'s was at 100 K.", "at_300_k_w_per_m_k": 0.725, "along_x_y_and_z_at_300_k_w_per_m_k": [0.754, 0.682, 0.738], "by_temperature_w_per_m_k": {"100 K": 0.39, "150 K": 0.518, "200 K": 0.612, "250 K": 0.678, "300 K": 0.725, "400 K": 0.783, "500 K": 0.814, "600 K": 0.833}}, "dielectric_response": {"method": "Perturbation theory in r²SCAN+rVV10 by our DFT code, on a shifted 2×2×2 mesh, with the ions' part from the harmonic modes at Γ. One soft mode can dominate that part in a cell.", "known_error": "These weren't themselves checked against measurements. In 356 oxide cells both constants were a median 2% above those of a method in VASP, whose static constant erred by about 25% against measured oxides. That one was 1.6 to 1.8 times too high for five of nine films with much La or Zr, and only 0.4 to 0.6 of the four highest measured constants, those of Nb₂O₅, SrTa₂O₆, LaLuO₃ and a bismuth borate.", "electronic_dielectric_constant": 5.2, "static_dielectric_constant": 24.0, "mean_born_charges_e": {"Hf": 4.67, "La": 4.36, "N": -3.19, "O": -2.69, "Zr": 4.97}}, "run_times": ["r²SCAN+rVV10 relaxation, perturbation theory with a field and Allen–Feldman sums in our DFT code (100 atoms): 975 s on 16 vCPUs (AMD EPYC)."]}